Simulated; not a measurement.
{"formula": "TaTe4I", "space_group": "P-1", "property": "point defect", "of": {"defect": "interstitial H"}, "method": {"name": "HSE06 supercell at one k-point, with the atoms held where r²SCAN+rVV10 left them after a search in PBEsol, and corrected for its size", "program": "VASP 6.6.1, with our DFT code for the band gap and the permittivities, and pydefect 0.10.1 for the correction", "known_error": "Hydrogen's levels were 0.09 eV from measured ones on average in eight semiconductors."}, "notes": ["Only its likeliest places were calculated, so a lower one may have been missed. Only the nearest neighbours are listed, so longer bonds may be left out."], "caution": "Some of these results are doubtful; see the notes after them.", "structure": {"cell": {"a": 6.729, "b": 7.918, "c": 8.568, "alpha": 112.53, "beta": 102.53, "gamma": 101.03}, "sites": [["Ta", "2i", 0.2495, 0.0013, 0.4989], ["Te", "2i", 0.0315, 0.8773, 0.7069], ["Te", "2i", 0.1198, 0.3288, 0.6704], ["Te", "2i", 0.3836, 0.8568, 0.1916], ["Te", "2i", 0.4614, 0.7483, 0.5751], ["I", "2i", 0.2489, 0.4004, 0.0728]], "relaxed_in": "r²SCAN+rVV10", "starting_structure": "a calculated one from the Materials Project"}, "values": {"host_band_gap_eV": 0.68, "stable_charges": null, "transition_levels": [{"charges": "+1/-1", "above_valence_band_eV": null, "below_conduction_band_eV": null}]}, "ground_state": {"method": "r²SCAN+rVV10", "program": "our DFT code", "energy_above_hull_meV_per_atom": 0, "magnetic_order": "none"}, "notes_on_the_results": {"notes": ["Charges from +1 to −1 were calculated, in a supercell of 48 atoms whose images lie 11.3 Å apart. There, at one mean-value k-point, away from Γ, VASP relaxed 14 defect structures with PBEsol, and then, with r²SCAN+rVV10, the best at each charge that the defect held. A relaxation stops, often at its first step in the second functional, once it is predicted to gain under 4 meV more in the first or 8 meV in the second, and that gain is counted. One that runs out of steps may have up to 50 meV left. The size correction (after Kumagai and Oba) uses a static permittivity of 10 to 39 by axis, from our DFT code's perturbation theory with r²SCAN. That functional gives this crystal a direct gap of only 0.50 eV, so the permittivity is a rough one, from a coarse k-mesh that avoids the points of high symmetry.", "VASP then ran HSE06 on two of the defect's structures and on the perfect cell, with the atoms held. Those are the states that were stable in r²SCAN or might become so, and the hybrid hasn't tested any other charge. The valence-band top is the perfect cell's highest level, moved by r²SCAN's step from its k-point to the true top, and the gap of 0.7 eV is HSE06's by our DFT code. These values leave out spin–orbit coupling, which narrows the ground state's gap by 0.08 eV.", "As the Fermi level rises through the gap, the defect's charge seems to go from +1 to −1. (+1/−1) isn't settled: at a charge of 0, the search for a trapped electron found only one that is spread over many atoms, whose depth this method can't give. Whatever that state's energy, the charges +1 and −1 cross 0.50 eV above the valence-band top and 0.17 eV below the conduction-band bottom, so the donor level is at least that deep. The charge of −1 may not be stable at all, since the state at a charge of 0 may lie lower.", "Counting from the valence-band top, the study from r²SCAN+rVV10's energies, in the same gap, has (+1/−1) unsettled at 0.58 eV.", "At a charge of +1, it has 1 Te at 1.86 Å and 1 Ta at 1.91 Å. At a charge of −1, it has 1 Ta at 1.84 Å and 1 Te at 1.96 Å.", "The remaining notes are on the crystal's structure and ground state.", "In r²SCAN+rVV10, a gap as narrow as this crystal's is often half the real one, or less."]}, "run_times": {"this_property": ["Our DFT code, r²SCAN single point (12 atoms, 36 k-points): 15 s on 4 vCPUs (AMD EPYC).", "Our DFT code, r²SCAN single point (12 atoms, 120 k-points): 14 s on 16 vCPUs (AMD EPYC).", "Our DFT code, r²SCAN single point with band energies, 3 runs (12 atoms, 72 k-points): from 12 s (bands at 30 k-points) to 35 s (bands at 204 k-points) on 16 vCPUs (AMD EPYC), summing to 64 s.", "Our DFT code, HSE06 single point with band energies (12 atoms, 48 k-points, bands at 5 k-points): 3.3 min on 32 vCPUs (AMD EPYC).", "Our DFT code, HSE06 single point (12 atoms, 48 k-points): 2.1 min on 32 vCPUs (AMD EPYC).", "Our DFT code, r²SCAN single point with band energies (12 atoms, 60 k-points, bands at 4 k-points): 28 s on 4 vCPUs (AMD EPYC).", "Our DFT code, r²SCAN DFPT permittivity and Born charges with their ground state (12 atoms, 36 k-points): 7.5 min on 16 vCPUs (AMD EPYC).", "Our DFT code, r²SCAN DFPT Γ-point phonons with their ground state (12 atoms, 36 k-points): 67 s on 16 vCPUs (AMD EPYC).", "pydefect, finite-size charge corrections, 21 runs: 2 to 4 s each on 4 vCPUs, summing to 72 s.", "Its runs, timed or not, include those on the perfect crystal, and the semilocal search for the defect's structures."]}}